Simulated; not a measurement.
{"formula": "CaOs2O6", "space_group": "P-31m", "property": "effective masses", "method": {"name": "r²SCAN without spin–orbit coupling or phonons, as the bare bands' conductivity masses, averaged over each edge's carriers at 300 K", "program": "The DFT code and BoltzTraP2 26.3.1"}, "notes": ["A carrier's mass is the harmonic mean over directions.", "The distance to the next band is the least at one k-point, among the states within 0.1 eV of the edge.", "Spin–orbit coupling on its heavy atoms can change the masses markedly.", "The moments are held in their order, which a real crystal may have lost at 300 K. Another order, even of nearly the same energy, can halve or double a heavy mass.", "The remaining notes are on the crystal's structure and ground state.", "With spin–orbit coupling a gap in r²SCAN is usually too narrow, so it needn't be nearer the real one than the gap without.", "The magnetic orders were compared without spin–orbit coupling, which is strong on Os, and can change which is lowest.", "r²SCAN can choose the wrong magnetic order, or give one to a crystal that really has none."], "caution": "Some of these results are doubtful; see the notes after them.", "structure": {"cell": {"a": 5.237, "c": 4.88}, "sites": [["Ca", "1a", 0, 0, 0], ["Os", "2d", "1/3", "2/3", 0.5], ["O", "6k", 0.3692, 0, 0.2872]], "relaxed_in": "r²SCAN", "starting_structure": "a calculated one from the Open Quantum Materials Database"}, "values": {"electron_mass_mₑ": 3.7, "electron_masses_by_direction_mₑ": {"in the ab plane": 4.0, "along c": 3.2}, "electron_density_of_states_mass_mₑ": 3.3, "effective_density_of_conduction_states_at_300_K_per_cm3": 1.5e+20, "distance_to_the_next_conduction_band_of_its_spin_eV": 0.03, "hole_mass_mₑ": 2.7, "hole_masses_by_direction_mₑ": {"in the ab plane": 2.3, "along c": 4.6}, "hole_density_of_states_mass_mₑ": 6.2, "effective_density_of_valence_states_at_300_K_per_cm3": 3.9e+20, "distance_to_the_next_valence_band_of_its_spin_eV": 0.0}, "ground_state": {"method": "r²SCAN", "program": "dft", "energy_above_hull_meV_per_atom": 6, "magnetic_order": "antiferromagnetic"}, "notes_on_the_results": {"notes": ["Two bands of one spin meet at the valence top, to within 5 meV.", "The gap of these bands, 1.20 eV, is well under HSE06's, 2.43, so their edges may be other states than the real ones, or have other shapes.", "The magnetic cell is twice as large as the crystal's primitive cell. That folds the bands, so the next band can be the same one, brought from another wavevector.", "The remaining notes are on the crystal's structure and ground state.", "Without a U, the gap in r²SCAN of a compound with moments on an open d shell can be several times too narrow."], "on_the_method": {"known_error": "We have no test on magnets or on bands as narrow as its electrons', whose masses depend strongly on the functional, and whose real carriers often hop as small polarons."}}, "run_times": {"this_property": ["r²SCAN single point with band energies, 6 runs (18 atoms, 196 k-points, spin-polarised): from 8 s (bands at 20 k-points) to 28 s (bands at 320 k-points) on 16 vCPUs (AMD EPYC), summing to 1.8 min.", "BoltzTraP2, band interpolation and Boltzmann transport (18 atoms, 20 bands, 179 irreducible k-points): 11 s on 4 vCPUs (AMD EPYC).", "Together these used 29 vCPU-minutes."]}}